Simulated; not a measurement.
{"formula": "TiCrMn", "space_group": "Amm2", "property": "Bader charges", "method": {"name": "r²SCAN, with Bader's analysis of the density", "program": "our DFT code", "known_error": "In our tests on over 100 crystals, our DFT code's and VASP's mean charges of an element differed by 0.01 e in the median, and by about 0.3 e at most, in perchlorates, where our DFT code's match a calculation with all the electrons."}, "notes": ["Sites are numbered by element in the order of the structure's list, and are given only where an element's atoms differ by 0.05 e or more.", "A Bader charge is not an oxidation state: in a salt it's usually smaller, and in an alloy it also counts how the atoms share the space.", "Our own script averages the atoms' charges, and gives any maximum of the density on a bond between two like atoms of a non-metal or metalloid to those atoms.", "Electrons between the atoms, as in an electride, count as an atom's unless the density has a maximum there.", "The remaining notes are on the crystal's structure and ground state.", "r²SCAN puts the magnetic metals Cr, Fe and Co too low in energy beside many of their compounds, so one that has been made can seem unstable, most of all where that element is among its competing phases.", "r²SCAN can give a metal moments that are too large, or that the real one lacks, and can choose the wrong order."], "caution": "The crystal's structure or ground state is in some doubt; see the notes after the results.", "structure": {"cell": {"a": 7.786, "b": 4.933, "c": 8.542}, "sites": [["Ti", "4c", 0.1836, 0, 0], ["Ti", "4c", 0.313, 0, 0.3213], ["Cr", "4c", 0.2502, 0, 0.6613], ["Cr", "4d", 0, 0.2443, 0.2496], ["Mn", "2a", 0, 0, 0.4902], ["Mn", "2b", 0.5, 0, 0.8359], ["Mn", "4e", 0.5, 0.2466, 0.0755]], "relaxed_in": "r²SCAN", "starting_structure": "a calculated one from the Materials Project"}, "values": {"mean_charges_e": {"Ti": 1.24, "Cr": -0.5, "Mn": -0.73}, "charges_of_unlike_sites_e": {"Cr1": -0.45, "Cr2": -0.56, "Mn1": -0.88, "Mn2": -0.69, "Mn3": -0.68}, "mean_basin_volumes_Å3": {"Ti": 10.9, "Cr": 14.8, "Mn": 15.3}}, "ground_state": {"method": "r²SCAN", "program": "our DFT code", "energy_above_hull_meV_per_atom": 72, "magnetic_order": "antiferromagnetic"}, "notes_on_the_results": {"notes": ["The remaining notes are on the crystal's structure and ground state.", "Against the structure on which the magnetic orders were first compared, the lowest one's relaxation strains the crystal by up to 3.4% and shifts atoms by up to 0.06 Å."]}, "run_times": {"this_property": ["Our DFT code, r²SCAN single point with Bader charges (24 atoms, 300 k-points, spin-polarised): 2.4 min on 16 vCPUs (AMD EPYC)."]}}